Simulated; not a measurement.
{"formula": "Ba2TbReO6", "space_group": "Fm-3m", "property": "plasma frequency and Fermi velocity", "method": {"name": "r²SCAN", "program": "Our DFT code and BoltzTraP2 26.3.1", "known_error": "In our tests on 28 metals, its plasma frequencies missed the measured ones by 13% in the median and were mostly too high, most of all in the magnets Fe and FeSn, at 1.7 and 2.6 times the measured."}, "notes": ["BoltzTraP2 interpolated the bands from 213 irreducible k-points. The sums over the Fermi surface are at 300 K, without spin–orbit coupling, averaged over magnetic domains. The plasma frequency is Drude's, unscreened. All electrons are taken to have one mean free path λ, which isn't calculated. Correlations that make electrons heavier are left out.", "These are the figures of the magnetic order that is given, and can change much with that order.", "The remaining notes are on the crystal's structure and ground state.", "Tb is calculated as trivalent, with its 4f electrons held in the core, so their moment and levels are left out. Its PAW file is pslibrary's, regenerated with an added f projector that was set by agreement with VASP.", "Without a U, r²SCAN can turn an insulating oxide or halide with moments into a metal.", "The ground state's values with spin–orbit coupling are our DFT code's without it, plus the changes that VASP finds in r²SCAN, since our DFT code can't add it with our PAW files that hold 4f electrons in the core.", "The magnetic orders were compared without spin–orbit coupling, which is strong on Re, and can change which is lowest.", "r²SCAN can give a metal moments that are too large, or that the real one lacks, and can choose the wrong order."], "caution": "The crystal's structure or ground state is in some doubt; see the notes after the results.", "structure": {"cell": {"a": 8.405}, "sites": [["Ba", "8c", 0.25, 0.25, 0.25], ["Tb", "4a", 0, 0, 0], ["Re", "4b", 0.5, 0.5, 0.5], ["O", "24e", 0.2665, 0, 0]], "relaxed_in": "r²SCAN", "starting_structure": "a calculated one from the Open Quantum Materials Database"}, "values": {"plasma_frequency_eV": 1.67, "rms_fermi_velocity_1e5_m_per_s": 2.0, "resistivity_times_mean_free_path_1e-16_ohm_m2": 36.3}, "ground_state": {"method": "r²SCAN", "program": "our DFT code", "energy_above_hull_meV_per_atom": 0, "magnetic_order_without_4f_moments": "antiferromagnetic"}, "notes_on_the_results": {"notes": ["On their own k-mesh, these sums have 0.40 states per eV and atom at the Fermi level.", "The remaining notes are on the crystal's structure and ground state.", "The Re ions lie on a symmetry axis and, by a rough count from the net moment, may have their d level partly filled. Uniform strains that split it led to no clearly lower state, but no run started from a Jahn–Teller distortion that alternates from ion to ion. So r²SCAN could have missed a gap that needs such a distortion, or an order of the orbitals or charges.", "Spin–orbit coupling takes the ground state's density of states at the Fermi level from 0.41 to 0.29 per eV per atom."]}, "run_times": {"this_property": ["Our DFT code, r²SCAN single point with band energies, 5 runs (20 atoms, 338 k-points, spin-polarised): from 27 s (bands at 35 k-points) to 90 s (bands at 320 k-points) on 16 vCPUs (AMD EPYC), summing to 5.1 min.", "BoltzTraP2, band interpolation and Boltzmann transport, 3 runs (20 atoms, 6 bands): from 3 s (35 irreducible k-points) to 3 s (213 irreducible k-points) on 4 vCPUs (AMD EPYC), summing to 9 s.", "Together these used 83 vCPU-minutes."]}}